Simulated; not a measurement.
{"formula": "Bi3Ga5O12", "space_group": "Ia-3d", "property": "lattice thermal conductivity", "of": {"temperature_K": 600}, "method": {"name": "the phonons' Boltzmann equation with three-phonon, four-phonon and isotope scattering, and wave-like tunnelling between branches, on forces from r²SCAN", "program": "The DFT code, phono3py 4.13 and FourPhonon 1.3, with our own scripts for the force constants", "known_error": "In our tests near 300 K, some in PBEsol, crystals that were too anharmonic for this method or had imaginary modes came out at 0.3 to 4 times the measured value."}, "notes": ["The crystal is taken as perfectly ordered, and any mixing of its elements on one kind of site, as in a solid solution, would usually lower the conductivity, and greatly if their masses differ widely.", "Wavevectors q are in the reciprocal axes of the conventional cell.", "The vibrations are calculated without spin–orbit coupling, which can shift them with such heavy atoms.", "The remaining notes are on the crystal's structure and ground state.", "With spin–orbit coupling a gap in r²SCAN is usually too narrow, so it needn't be nearer the real one than the gap without."], "caution": "Some of these results are doubtful; see the notes after them.", "values": {"conductivity_W_per_m_K": null}, "structure": {"cell": {"a": 12.534}, "sites": [["Bi", "24c", 0.125, 0, 0.25], ["Ga", "16a", 0, 0, 0], ["Ga", "24d", 0.375, 0, 0.25], ["O", "96h", 0.0311, 0.0514, 0.6478]], "relaxed_in": "r²SCAN", "starting_structure": "a calculated one from the Alexandria database"}, "ground_state": {"method": "r²SCAN", "program": "dft", "energy_above_hull_meV_per_atom": 25, "magnetic_order": "none"}, "notes_on_the_results": {"notes": ["The conductivity isn't settled, since at 600 K the calculated widths of its phonons are on average 11.9% of their frequencies, and we trust this perturbation theory only up to 8%. The fitted force constants give no imaginary phonon.", "The solution itself came to 1.26 W/(m K), as a mean over directions. That and the figures below may be far off, and count as no values. In our tests, crystals that were too anharmonic mostly came out at 0.4 to 0.9 times their measured conductivities, but CuI at 4 times. The force constants were fitted to the forces in 18 randomly displaced supercells, with Born charges found by perturbation theory with r²SCAN.", "The heat capacity is 3.15 MJ/(m³ K). In displacements as large as classical thermal motion's, the cubic forces are 21% of the harmonic ones. The strongest bonds set that figure, which says little of a loosely held atom. Over all the modes, most of which carry little heat, the phonons' widths are on average 11.9% of their frequencies. Four-phonon collisions make 26% of the scattering of those that carry the heat.", "Half of the heat is carried by phonons below 40 cm⁻¹, and nine tenths below 257, in a spectrum that reaches 716 and whose widest gap runs from 505 to 547. Half is carried by free paths of over 10 nm, in modes that hold 0.15% of the heat capacity. Half is carried by phonons that are faster than 2.7 km/s, and half by those that live longer than 2.7 ps. These medians follow whichever modes still carry the heat, so more scattering can raise them.", "By frequency, in steps of 50 cm⁻¹ from zero, the shares of the heat are 58, 15, 9, 5, 3, 3, 2 and 1%, with 5% above 400. By branch, counted from the lowest at each wavevector, the first 6 carry 28, 19, 10, 1, 0 and 0%, and the other 234 together 42%.", "These are the 8 modes with the largest shares of the heat on this mesh of 125 wavevectors, each with its number of equivalent wavevectors, its frequency, speed and lifetime, and their joint share: branch 1 at q = (1/5, 1/5, 0), ×12, 22 cm⁻¹, 2.7 km/s, 14 ps, 23.4%; branch 2 at q = (1/5, 1/5, 0), ×12, 22 cm⁻¹, 2.8 km/s, 8.2 ps, 14.0%; branch 3 at q = (1/5, 1/5, 0), ×12, 40 cm⁻¹, 3.8 km/s, 2.7 ps, 8.6%; branch 15 at q = (2/5, 0, 0), ×6, 60 cm⁻¹, 4.0 km/s, 2.8 ps, 4.1%; branch 2 at q = (2/5, 1/5, 1/5), ×24, 35 cm⁻¹, 1.9 km/s, 2.6 ps, 3.1%; branch 20 at q = (2/5, 1/5, 1/5), ×24, 72 cm⁻¹, 3.3 km/s, 0.62 ps, 2.3%; branch 1 at q = (2/5, 1/5, 1/5), ×24, 34 cm⁻¹, 1.7 km/s, 2.2 ps, 2.2%; branch 1 at q = (2/5, 0, 0), ×6, 29 cm⁻¹, 2.2 km/s, 4.7 ps, 2.1%. The modes nearest Γ also stand for the longer waves that the mesh misses, so their shares, and those of the lowest frequencies, depend on the mesh. The four-phonon rates are sampled at random, so the lifetime and share of a mode that is scattered mostly that way can be far off.", "It would be 10% higher without four-phonon scattering, the same with one isotope of each element, and the same by relaxation times. Tunnelling between modes gives 74% of it, or 0.93 W/(m K), which is left out of the shares of the heat above. Our own correction for the longest sound waves, which phono3py's mesh samples poorly, gives 5% of the conductivity. In grains of 100 nm, whose walls scatter every phonon, it is 1.21 W/(m K), or 96% as much. That includes 0.93 W/(m K) of tunnelling, which was calculated again with the walls' scattering added to the modes' widths. Of the heat in those grains, tunnelling aside, half is carried below 40 cm⁻¹ and nine tenths below 286, and the lowest three branches carry 50%. Tunnelling isn't calculated again for the mean values without four-phonon scattering and with one isotope of each element, but is held at 0.93 W/(m K).", "By the fitted force constants, the lowest optical mode at Γ is 46 cm⁻¹, with 94% of its kinetic energy on Bi; and the lowest mode of the waves that double the cell, at N, is 37 cm⁻¹, moving the atoms mostly across the wavevector, with 95% of its kinetic energy on Bi. Under 40 cm⁻¹ the fit can be off by tens of cm⁻¹, and can hide a weak instability. A mode can be low because its atoms are heavy, so these shares needn't show which atom is held most loosely.", "At 600 K its phonons are strongly damped. Heat then also shifts their frequencies, which is left out, and can change the value by a third or more.", "A separate calculation of its harmonic spectrum, by frozen waves, found no imaginary mode at its own wavevectors.", "The remaining notes are on the crystal's structure and ground state.", "The ground state's band edges weren't searched for again with spin–orbit coupling, so its gap with that may be too wide.", "Without spin–orbit coupling, a wide gap in r²SCAN of an oxide of Bi is typically within about 10% of the measured edge of absorption."]}, "run_times": {"this_property": ["Drawing of randomly displaced supercells: 5 s on 4 vCPUs (AMD EPYC).", "r²SCAN single point, 22 runs: from 37 s (240 atoms, 2 k-points) to 2.5 min (400 atoms, 2 k-points) on 16 vCPUs, summing to 29 min.", "r²SCAN DFPT permittivity and Born charges with their ground state (80 atoms, 3×3×3 k-mesh, further k-points of its own for the field's response): 48 s on 16 vCPUs (AMD EPYC).", "phono3py and FourPhonon, phonon Boltzmann transport with three-phonon scattering and randomly sampled four-phonon processes, after a fit of force constants to given forces (80 atoms, 125 three-phonon q-points): 14 min on 16 vCPUs (AMD EPYC).", "Together these used 12 vCPU-hours."]}}